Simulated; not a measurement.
{"formula": "BaSrAgGe3", "space_group": "Fmmm", "property": "plasma frequency and Fermi velocity", "method": {"name": "r²SCAN", "program": "The DFT code and BoltzTraP2 26.3.1", "known_error": "In our tests on 28 metals, its plasma frequencies missed the measured ones by 13% in the median and were mostly too high, most of all in the magnets Fe and FeSn, at 1.7 and 2.6 times the measured."}, "notes": ["BoltzTraP2 interpolated the bands from 760 irreducible k-points. The sums over the Fermi surface are at 300 K, without spin–orbit coupling. The plasma frequency is Drude's, unscreened. All electrons are taken to have one mean free path λ, which isn't calculated. Correlations that make electrons heavier are left out."], "caution": "Some of these results are doubtful; see the notes after them.", "values": {"plasma_frequency_eV": 1.23, "rms_fermi_velocity_1e5_m_per_s": 2.82, "resistivity_times_mean_free_path_1e-16_ohm_m2": 103, "lowest_plasma_frequency_eV": 0.91, "highest_plasma_frequency_eV": 1.68, "resistivity_times_mean_free_path_along_best_axis_1e-16_ohm_m2": 57.6, "resistivity_times_mean_free_path_along_worst_axis_1e-16_ohm_m2": 177}, "structure": {"cell": {"a": 8.779, "b": 9.56, "c": 15.27}, "sites": [["Ba", "8f", 0.25, 0.25, 0.25], ["Sr", "8h", 0, 0.2439, 0], ["Ag", "8i", 0, 0, 0.3358], ["Ge", "8i", 0, 0, 0.162], ["Ge", "16n", 0.2468, 0, 0.0804]], "relaxed_in": "r²SCAN", "starting_structure": "a calculated one from the Open Quantum Materials Database"}, "ground_state": {"method": "r²SCAN", "program": "dft", "energy_above_hull_meV_per_atom": 12, "magnetic_order": "none"}, "notes_on_the_results": {"notes": ["The plasma frequency is 1.68 eV along a, 0.94 along b and 0.91 along c, with a root mean square of 1.23. On their own k-mesh, these sums have 0.19 states per eV and atom at the Fermi level.", "The resistivity times λ is 57.6 × 10⁻¹⁶ Ω m² along a, 166 along c and 177 along b, with a harmonic mean of 103.", "In this method it has few carriers, whose number rests on a slight overlap of the bands, so these figures are only rough."]}, "run_times": {"this_property": ["r²SCAN single point with band energies, 7 runs (12 atoms, 147 k-points): from 10 s (bands at 50 k-points) to 47 s (bands at 320 k-points) on 16 vCPUs, summing to 4.0 min.", "BoltzTraP2, band interpolation and Boltzmann transport, 4 runs (12 atoms, 6 bands): from 4 s (50 irreducible k-points) to 5 s (129 irreducible k-points) on 4 vCPUs (Intel Xeon), summing to 17 s.", "Together these used 65 vCPU-minutes."]}}